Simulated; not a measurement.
{"property": "capture of carriers at a defect's level", "host": "germanium", "formula": "Ge", "space_group": "Fd-3m", "defect": "As on a site of Ge next to Sb on a site of Ge", "symbol": "As_Ge–Sb_Ge", "level": "(+1/0)", "method": "Every value is calculated by DFT, and not measured, in a plane-wave PAW program. The cell has 216 sites, on the measured lattice (at 298 K, doi:10.1107/S0021889875010965). Each charge's start came from a search of many sites, shapes and spins in r²SCAN and HSE06, on an earlier build. HSE06 relaxed those starts. To find two states that a downhill path joins, one charge's structure is then given the other charge and relaxed. There is no spin–orbit coupling, dispersion term, vibrational entropy or narrowing of the gap by vibrations.", "no_result_in_HSE06": "As_Ge–Sb_Ge(+1) has a carrier that is spread over the cell. When the lowest As_Ge–Sb_Ge(0) was given a hole, a carrier stayed spread over the cell as it relaxed. No two localised states with their level in the gap were obtained. So it has no curves, which doesn't show that the real defect lacks this level.", "run_times": ["HSE06 relaxation and search for lower electronic states in the DFT code, 3 runs (216 atoms): 32 to 63 s each on one H100."]}